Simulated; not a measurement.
{"formula": "Cr4Ni15Ga", "space_group": "P4/mmm", "property": "electric field gradients and quadrupole couplings", "method": {"name": "r²SCAN", "program": "our DFT code", "known_error": "In our tests on 74 crystals, none a known magnet or with a U, 83 quadrupole couplings lay typically 10% from the measured ones, but small ones can be far off, and in four salts with nearly degenerate d orbitals Fe's Mössbauer splittings were mostly 1.6 to 3 times too large."}, "notes": ["The gradients are for atoms at rest. Vzz is the tensor's principal value of largest size. A coupling is the size of eQVzz/h, for the isotope's tabulated quadrupole moment Q (Stone, IAEA, INDC(NDS)-0833, 2021). A site's number counts its element's sites in the structure's order.", "The gradients are those of the magnetic state, whose order, uneven filling of the orbitals or slight distortion can give a site a gradient or an asymmetry that the structure's symmetry forbids. Where it makes a site's atoms differ, the largest is given. An NQR line leaves out the hyperfine field of that order, which would split it.", "The remaining notes are on the crystal's structure and ground state.", "r²SCAN puts the magnetic metals Cr, Fe and Co too low in energy beside many of their compounds, so one that has been made can seem unstable, most of all where that element is among its competing phases.", "r²SCAN can give a metal moments that are too large, or that the real one lacks, and can choose the wrong order."], "caution": "Some of these results are doubtful; see the notes after them.", "values": {"sites": {"Cr1": {"Vzz_1e21_V_per_m2": 0.51, "asymmetry": 0.0, "isotope": "53Cr", "quadrupole_coupling_size_MHz": 1.84, "highest_NQR_line_MHz": 0.921}, "Cr2": {"Vzz_1e21_V_per_m2": -0.03}, "Ni1": {"Vzz_1e21_V_per_m2": -1.53, "asymmetry": 0.0, "isotope": "61Ni", "quadrupole_coupling_size_MHz": 5.98, "highest_NQR_line_MHz": 2.99}, "Ni2": {"Vzz_1e21_V_per_m2": -2.43, "asymmetry": 0.06, "isotope": "61Ni", "quadrupole_coupling_size_MHz": 9.5, "highest_NQR_line_MHz": 4.75}, "Ni3": {"Vzz_1e21_V_per_m2": -2.82, "asymmetry": 0.0, "isotope": "61Ni", "quadrupole_coupling_size_MHz": 11.1, "highest_NQR_line_MHz": 5.53}, "Ni4": {"Vzz_1e21_V_per_m2": -2.42, "asymmetry": 0.0, "isotope": "61Ni", "quadrupole_coupling_size_MHz": 9.49, "highest_NQR_line_MHz": 4.74}, "Ni5": {"Vzz_1e21_V_per_m2": -2.34, "asymmetry": 0.13, "isotope": "61Ni", "quadrupole_coupling_size_MHz": 9.17, "highest_NQR_line_MHz": 4.6}, "Ni6": {"Vzz_1e21_V_per_m2": -2.25, "asymmetry": 0.28, "isotope": "61Ni", "quadrupole_coupling_size_MHz": 8.83, "highest_NQR_line_MHz": 4.47}, "Ga": {"Vzz_1e21_V_per_m2": 0.1, "asymmetry": 0.0, "Vzz_axis": "along c", "isotope": "69Ga", "quadrupole_coupling_size_MHz": 0.407, "highest_NQR_line_MHz": 0.203}}}, "structure": {"cell": {"a": 3.527, "c": 17.663}, "sites": [["Cr", "2g", 0, 0, 0.2], ["Cr", "2g", 0, 0, 0.4003], ["Ni", "1c", 0.5, 0.5, 0], ["Ni", "2e", 0, 0.5, 0.5], ["Ni", "2h", 0.5, 0.5, 0.1996], ["Ni", "2h", 0.5, 0.5, 0.4], ["Ni", "4i", 0, 0.5, 0.1006], ["Ni", "4i", 0, 0.5, 0.2996], ["Ga", "1a", 0, 0, 0]], "relaxed_in": "r²SCAN", "starting_structure": "a calculated one from the Alexandria database"}, "ground_state": {"method": "r²SCAN", "program": "our DFT code", "energy_above_hull_meV_per_atom": 17, "magnetic_order": "ferrimagnetic"}, "notes_on_the_results": {"notes": ["At Ga, a coarser mesh of k-points changes the gradient by 20%.", "By Löwdin's projections, Ga's p orbital along the axis of Vzz holds 0.93 electrons, and the two across it 0.88 each on average. These counts move charge from anions to cations, so they compare only between sites with like neighbours, and to about 0.03 electron. In our tests an imbalance of under 0.2 electron followed the gradient poorly.", "The gradient at Ni1, Ni2, Ni3, Ni4, Ni5 and Ni6 is less sure than the known error says. In our repeats of gradients over 0.3 × 10²¹ V/m² that passed our other checks, our DFT code's and VASP's sizes differed by over a quarter at 17 of 48 sites of Ni and 12 of 44 of Ir, against 4% of all others.", "At Cr1, Cr2, Ni1, Ni2, Ni3, Ni4, Ni5 and Ni6, a coarser mesh of k-points may change the gradient by up to a quarter, or by 0.04 × 10²¹ V/m² where it is small.", "At Cr2 the asymmetry comes out as 0.00, and 53Cr's coupling and highest NQR line as 0.104 and 0.052 MHz. Only Vzz is given as a value, and it shows only that the gradient is near zero, since in a metal so small a one may be mostly the k-mesh's noise."]}, "run_times": {"this_property": ["Our DFT code, r²SCAN single point with electric field gradients, 2 runs (20 atoms, spin-polarised): 59 s (392 k-points) and 86 s (900 k-points) on 16 vCPUs (AMD EPYC).", "Our DFT code, r²SCAN single point (20 atoms, 968 k-points, spin-polarised): 8.1 min on 16 vCPUs (Intel Xeon).", "Together these used 2.8 vCPU-hours."]}}